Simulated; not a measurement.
{"film": "amorphous In–Ga–Zn oxide (In:Ga:Zn = 1:1:4)", "defect": "a proton", "series": "Protons in whole cells of amorphous In–Ga–Zn oxides, from film to film", "method": "Plane-wave PAW DFT in our DFT code, at the one k-point (¼, ¼, ¼) and at the film's own fixed lattice. r²SCAN found the structures, with the middle of a smooth cutoff at 330 eV in the searches and then at 540 eV. HSE06, DD-PBE0 and HISS are single points at those structures, at 510 eV. DD-PBE0 has 1/ε∞ = 0.272 of exact exchange, by the film's calculated ε∞, and HISS is a double range-separated hybrid. An even number of electrons was relaxed without spin, and then tested for a lower magnetic state in r²SCAN, but not in the hybrids. \"HSE06, relaxed\" has each structure converged again in HSE06. The search alone was at the k-point (½, ½, ½). A site is named by the metals about its O in the perfect film. The proton was relaxed from three starts on every O, and from more on the lower ones, with no anneal of the film. The hydride was relaxed in holes throughout the cell, and again about the lowest. A minimum or a hop wasn't kept if its atoms that move over 0.5 Å are 20 or more, and form a chain across the cell, and so join their own images. A glass can relax for good when it's disturbed. So at low or limiting minima the defect was undone and the film relaxed, and any gain of over 0.05 eV was added back there, and at each minimum that is nearer to that film than to the first. That test can miss a gain, so a low site may still owe some of its depth to one. It can also find a gain that a form hadn't taken, which puts that form too high. At −1, H was also searched throughout the cell as a hydroxyl beside two electrons that metals trap, mostly by drawing two metals together as the O between them made way. That search was at (¼, ¼, ¼), and passed over any form whose undoing left the glass itself lower. Each such form has its own correction for images. It had no hops, so how fast it arises is unknown. Hops between those minima were then tried in rounds, the likeliest to carry the flow first, by nudged elastic bands or from guessed saddles, and each saddle was converged and relaxed down both sides. It gets the lesser of their gains, and lies no lower than either. A converged elastic band also joins its own ends, at its top, and a low one that failed to was run longer, with twice the images. A band can step over a narrow saddle or a gain, or pass through a minimum or a hop that spans the cell, and so may join its ends too low. The search paired only minima whose O lie within 3.5 Å in the perfect film, and tried at most two hops between two O. But the film can shift two O together, so a last stage also allowed pairs whose O lie further apart, and any hop that was guessed to be low. It tried those that were likely to lower the way across, in up to six rounds. The long-range barrier is the top of the lowest way that was found from a site to its own periodic image, over the cell's lowest site, without the zero-point energy. The diffusivity D is that of one defect in equilibrium on the whole periodic network, as the mean of three axes. The search aims at the lowest way in any direction, so D is often that of one channel, which repeats from cell to cell. Rates are from harmonic transition-state theory with quantum modes and no thermal expansion, times Skodje and Truhlar's tunnelling factor for a parabolic barrier. A prefactor is one saddle's rate divided by exp(−barrier/kT), so it includes the zero-point energy, which the barrier leaves out. Every method's rate has r²SCAN's prefactor, in which any other mode within 15 cm⁻¹ of zero counts as 15. The modes are the whole cell's, at the search's settings. A site's share of the time includes its vibrations' free energy, and a rate from the lowest site counts only for that site's share. Only the sites and saddles that matter most were converged at 540 eV, and have their own hybrids and modes. The rest keep the search's energies, moved as those moved on average, though a hybrid can reorder them by a few tenths of an eV. A linear fit of ours, of the hybrids' energies to interatomic distances, then picked any further minima of charge +1 that a hybrid might put under the lowest, and up to three of those were converged too. One was passed over if it lay in another relaxed film, or if its own or a neighbour's undoing showed a gain in r²SCAN, or by that fit one of over half its depth in a hybrid. No value is the fit's. It also picked saddles to converge, where their assumed heights made a hybrid's way across seem too low or too high. A step's free energy is never taken as lower than that of either end. Where unconverged minima more than halved D in that way, the weightiest were converged too. A missed hop would make D too low, and a missed deeper site too high. A real film also has rarer and deeper sites than one cell, and other defects that trap, so fewer defects should move more slowly there. A formation energy has the Fermi level at the same method's conduction edge, with the atoms at rest, counts O from ½O₂ and H from ½H₂, and has Kumagai and Oba's correction for a charge's images, as the mean over the cell's converged structures at that charge. The level is the Fermi level at which the lowest forms that were found at the two charges tie, wherever they lie in the cell. It's counted from that edge, so one in the gap is negative. D at the edge is for the Fermi level at the conduction edge, if the proton freely becomes the cell's lowest hydride or, where that was searched, its lowest hydroxyl beside two trapped electrons, which are assumed not to move. It counts H's own three modes in each. A hydride can in fact hop, which may raise it by several decades where the (+1/−1) level is in the gap, while a lower form at −1 would lower it. In, Ga and Zn count as bonded to O within 2.65, 2.35 and 2.5 Å, and to H within 2.45, 2.2 and 2.25. A bond to O is broken or made if it passes that by 0.15 Å on both sides.", "film's_making": "The film is modelled by 6 cubic, periodic and stoichiometric cells of 156 atoms, with no surface and no hydrogen of their own. A learned potential cooled each from a melt, at 10 K/ps from 1,900 to 700 K, at no pressure. 2 more of this film's cells were dropped for beginning to crystallise. r²SCAN relaxed the cells to zero pressure, though a cube keeps a shear stress of about 1 GPa, and aged them: it put a vacancy (neutral, and +2) or a proton at each O, or a hydride beside each metal atom, relaxed, undid that and relaxed again, and kept any form that was over 0.04 eV lower with no O–O or metal–metal bond. A wider search can still find lower ones. A sputtered or ALD film isn't made so, and its structure may differ.", "known_errors": "In six cells of different compositions, r²SCAN's search went on with more starts at every O and about 70% more hops, but within its limits on which minima it pairs. That moved the barrier by at most 0.04 eV (3%), and D at 300 °C by at most 0.4 of a decade. An anneal by a learned potential, of 32 ps at up to 900 K, then led to a deeper site in two, by 0.12 and 0.18 eV (9 and 15% of the barrier, and about a decade in D), or in all six, by up to 0.5, if changes that span the cell count. In 14 cells the lowest site and the two weightiest saddles were converged again in a cell eight times as large, in r²SCAN at the lower cutoff and with no new search. The heights of 27 saddles moved by 0.12 eV (root mean square; 9% of the mean barrier), and by up to 0.3, while 1 didn't converge. None of those cells was of lowered density. Some of a site's depth in a hybrid may be a gain of the film's that r²SCAN lacks. The remaining tests were of single hops in such films. At the full cutoff and with opposite finite differences, 12 hops' r²SCAN prefactors moved by 0.08 of a decade (root mean square; 20%), but the harmonic approximation itself wasn't tested. At the same structures, 31 r²SCAN barriers differed in VASP by 0.05 eV (root mean square; 6%). Against the RPA at the same structures, 36 barriers of defects with H were on average 12% lower in r²SCAN, and 7 to 8% in HSE06 and DD-PBE0, while HISS's scattered by 12%. For 24 of bare vacancies, the root mean square difference was 5% in HSE06 and DD-PBE0, 10% in r²SCAN and 14% in HISS.", "lab_check": "For H⁺ in crystalline In₂O₃, HSE06's diffusivity at 450 °C was 6 times the measured one, within our bar of 30 times, but its activation energy was 44% (0.21 eV) too high, which misses our bar of 25%. In amorphous InGaZnO₄, HSE06's diffusivity (a geometric mean of eight cells) was off from four measured ones by a factor of 12 (from the logarithms' root mean square), within the bar of 30, being about 12 times too low at 100 °C and 19 times too high at 400. Its activation energy was 54% (0.44 eV) over the slope through those four, which misses the bar of 25%, and the other methods' were 46 to 68% over. The search was widened after the first comparison, in which HSE06 had a factor of 14 and 61%. The four are from one study, by way of a later paper's figure, of films rich in H whose ratio we took to be 1:1:1, and don't lie on one line: deuterium's slope up to 200 °C is 0.89 eV, and H's from 300 °C is 1.29. In crystalline ZnO, where we set no bar as measured slopes disagree, HSE06's diffusivity at 300 °C was about 85 times two measured ones, which traps may lower. Models of films' anneals and transistors' drift that were built on like calculations have missed their tests against measurements.", "cell": {"name": "cell 3", "atoms": "In12 Ga12 Zn48 O84", "side_Å": 12.46, "film's_density_g/cm³": 5.7, "defects_per_cm³": "5e+20"}, "search": "384 relaxations and 360 tried hops gave 312 minima and 305 saddles that were kept. Of those, 7 sites and 11 tops were converged at 540 eV and kept, which in r²SCAN at 300 °C have 99% of the defect's time and 72% of the resistance. The main ones are given.", "lowest_sites": [{"site": "O 96 (InZn3)", "hydrogen": [{"nearest_O_Å": 1.035, "next_O_Å": 1.47, "between_those_O_Å": 2.5, "nearest_O's_metals": "Zn at 1.97 Å (4 O), Zn at 2.09 Å (5 O), In at 2.18 Å (5 O)", "Bader_charge_e": 0.63}], "film's_change": {"furthest_move": "Zn by 1.55 Å", "move_over_0.5_Å": "4 Zn and 2 O", "bonds_broken": "5 Zn–O", "bonds_made": "5 Zn–O"}, "over_the_lowest_eV": {"r²SCAN": 0.0, "HSE06": 0.01, "DD-PBE0": 0.01, "HISS": 0.01, "HSE06, relaxed": 0.01}, "share_of_the_defect's_time_in_r²SCAN": {"100 °C": "3%", "400 °C": "2%"}}, {"site": "O 122 (InZn3)", "hydrogen": [{"nearest_O_Å": 0.991, "next_O_Å": 1.81, "between_those_O_Å": 2.77, "nearest_O's_metals": "Zn at 2.04 Å (5 O), Zn at 2.05 Å (4 O), In at 2.14 Å (5 O)", "Bader_charge_e": 0.62}], "film's_change": {"furthest_move": "Zn by 1.95 Å", "move_over_0.5_Å": "3 Zn and 2 O", "bonds_broken": "6 Zn–O", "bonds_made": "1 In–O and 5 Zn–O"}, "over_the_lowest_eV": {"r²SCAN": 0.0, "HSE06": 0.09, "DD-PBE0": 0.1, "HISS": 0.16, "HSE06, relaxed": 0.1}, "share_of_the_defect's_time_in_r²SCAN": {"100 °C": "85%", "400 °C": "76%"}}, {"site": "O 154 (Zn4)", "hydrogen": [{"nearest_O_Å": 0.987, "next_O_Å": 1.9, "between_those_O_Å": 2.87, "nearest_O's_metals": "Zn at 2.05 Å (4 O), Zn at 2.05 Å (4 O), Zn at 2.15 Å (4 O)", "Bader_charge_e": 0.61}], "film's_change": {"furthest_move": "O by 0.85 Å", "move_over_0.5_Å": "1 O", "bonds_broken": "1 Zn–O"}, "over_the_lowest_eV": {"r²SCAN": 0.02, "HSE06": 0.0, "DD-PBE0": 0.0, "HISS": 0.0, "HSE06, relaxed": 0.0}, "share_of_the_defect's_time_in_r²SCAN": {"100 °C": "8%", "400 °C": "10%"}}], "lowest_way_across_in_r²SCAN": {"steps": 11, "sites": "O 79 (Zn4), O 121 (GaZn2), O 111 (Zn4), O 73 (InGaZn2), O 152 (In2Zn), O 119 (Zn4), O 79 (Zn4)"}, "limiting_steps": [{"step": "the proton moves to another O", "top": "a saddle", "sites": ["Zn4", "Zn4"], "H_moves_Å": 2.22, "film's_change": {"furthest_move": "Zn by 0.70 Å", "move_over_0.5_Å": "1 Zn", "bonds_broken": "1 Zn–O", "bonds_made": "2 Zn–O"}, "hydrogen": [{"nearest_O_Å": 1.144, "next_O_Å": 1.32, "between_those_O_Å": 2.45, "nearest_O's_metals": "Zn at 1.98 Å (4 O), Zn at 2.03 Å (4 O), Zn at 2.04 Å (4 O)", "Bader_charge_e": 0.61}], "atoms_within_3.5_Å_of_the_moving_H_xyz": "H 0.00 0.00 0.00; O 0.09 0.96 0.62; O -0.36 -1.12 -0.59; Zn -0.32 -0.33 2.14; Zn -1.20 1.85 -0.59; Zn 0.92 -2.33 0.23; Zn -2.33 -1.24 0.04; Zn -0.47 -0.67 -2.56; O -0.26 1.30 -2.38; O 1.29 -1.40 2.01; O -2.83 0.80 -0.31; Zn 1.52 1.89 -1.83; Zn 0.49 2.17 2.21; O -1.98 -1.39 2.03; O 3.48 0.04 0.22", "imaginary_wavenumber_cm⁻¹": 510, "over_the_lowest_site_eV": {"r²SCAN": 1.2, "HSE06": 1.22, "DD-PBE0": 1.24, "HISS": 1.37, "HSE06, relaxed": 1.22}, "prefactor_from_r²SCAN's_lowest_site_THz": {"100 °C": 4100.0, "200 °C": 2000.0, "300 °C": 1300.0, "400 °C": 1000.0}, "share_of_the_network's_resistance_in_r²SCAN": {"100 °C": "37%", "400 °C": "15%"}, "sets_the_barrier_in": ["r²SCAN", "HSE06", "DD-PBE0", "HISS", "HSE06, relaxed"]}, {"step": "the proton moves to another O", "top": "a saddle", "sites": ["Zn4", "GaZn3"], "H_moves_Å": 2.47, "film's_change": {"furthest_move": "Zn by 0.50 Å", "bonds_broken": "1 Ga–O", "bonds_made": "1 Zn–O"}, "hydrogen": [{"nearest_O_Å": 1.153, "next_O_Å": 1.31, "between_those_O_Å": 2.44, "nearest_O's_metals": "Zn at 1.89 Å (4 O), Zn at 1.94 Å (4 O), Ga at 2.05 Å (5 O)", "Bader_charge_e": 0.61}], "atoms_within_3.5_Å_of_the_moving_H_xyz": "H 0.00 0.00 0.00; O -0.57 0.77 0.65; O 0.95 -0.71 -0.56; Zn 1.08 0.68 1.65; Ga 0.17 2.32 -0.48; O -0.69 1.37 -1.87; Zn 0.51 -2.50 -0.04; O 1.88 1.73 0.22; Zn -2.31 0.26 1.18; Zn 0.59 -0.24 -2.53; Zn 2.82 0.13 -0.54; Zn -2.18 0.16 -1.99; O 0.96 -1.09 2.61; O -2.96 -0.62 -0.44; Zn -0.96 -1.97 2.69", "imaginary_wavenumber_cm⁻¹": 677, "over_the_lowest_site_eV": {"r²SCAN": 1.12, "HSE06": 1.13, "DD-PBE0": 1.14, "HISS": 1.2, "HSE06, relaxed": 1.13}, "prefactor_from_r²SCAN's_lowest_site_THz": {"100 °C": 730.0, "200 °C": 400.0, "300 °C": 280.0, "400 °C": 230.0}, "share_of_the_network's_resistance_in_r²SCAN": {"100 °C": "16%", "400 °C": "12%"}}, {"step": "the proton moves to another O", "top": "a saddle", "sites": ["GaZn3", "GaZn3"], "H_moves_Å": 2.52, "film's_change": {"furthest_move": "Zn by 0.68 Å", "move_over_0.5_Å": "1 Zn", "bonds_broken": "1 Ga–O", "bonds_made": "2 Zn–O"}, "hydrogen": [{"nearest_O_Å": 1.192, "next_O_Å": 1.22, "between_those_O_Å": 2.39, "nearest_O's_metals": "Zn at 1.90 Å (4 O), Zn at 1.98 Å (4 O), Zn at 2.01 Å (5 O)", "Bader_charge_e": 0.61}], "atoms_within_3.5_Å_of_the_moving_H_xyz": "H 0.00 0.00 0.00; O -0.06 -1.11 0.42; O 0.39 1.03 -0.53; Ga 1.24 -0.22 -1.59; Zn 0.17 -0.07 2.09; Zn -1.50 1.76 -0.72; O -1.70 1.50 1.24; Zn 1.58 -2.27 0.32; Zn -1.53 -2.32 0.35; O 2.70 -0.96 -0.74; Zn 1.59 2.51 0.18; O 0.25 -1.37 -2.64; O -2.66 0.43 -1.59; O 1.88 -1.21 2.31; Zn -2.70 0.13 2.16", "imaginary_wavenumber_cm⁻¹": 754, "over_the_lowest_site_eV": {"r²SCAN": 1.26, "HSE06": 1.21, "DD-PBE0": 1.21, "HISS": 1.19, "HSE06, relaxed": 1.21}, "prefactor_from_r²SCAN's_lowest_site_THz": {"100 °C": 2400.0, "200 °C": 1300.0, "300 °C": 920.0, "400 °C": 730.0}, "share_of_the_network's_resistance_in_r²SCAN": {"100 °C": "9%", "400 °C": "13%"}}], "long-range_barrier_eV": {"r²SCAN": 1.2, "HSE06": 1.22, "DD-PBE0": 1.24, "HISS": 1.37, "HSE06, relaxed": 1.22}, "its_range_across_methods": {"eV": 0.17, "percent_of_their_mean": 14}, "that_barrier_plus_the_lowest_site's_formation_energy_eV": {"r²SCAN": 0.07, "HSE06": 0.28, "DD-PBE0": 0.68, "HISS": 0.76, "HSE06, relaxed": 0.31}, "level_(+1/−1)_between_the_lowest_forms,_with_H⁻_alone_at_−1,_from_the_conduction_edge_eV": {"r²SCAN": 0.99, "HSE06": 0.8, "DD-PBE0": 0.41, "HISS": 0.42, "HSE06, relaxed": 0.77}, "that_level_with_the_lower_of_H⁻_and_a_hydroxyl_beside_two_trapped_electrons_eV": {"r²SCAN": 0.93, "HSE06": 0.69, "DD-PBE0": 0.32, "HISS": 0.42, "HSE06, relaxed": 0.66}, "methods_agree_on_that_one's_sign": true, "note_on_it": "In r²SCAN it rests on a shallow trap, whose electrons the band may take in a larger cell.", "diffusivity": {"100 °C": {"log10_of_D_in_cm²/s": {"r²SCAN": -16.6, "HSE06": -16.2, "DD-PBE0": -16.4, "HISS": -18.0, "HSE06, relaxed": -16.2}, "range_in_decades": 1.8, "log10_of_D_at_the_edge": "the same", "proton's_over_deuteron's_in_r²SCAN": 2.9}, "200 °C": {"log10_of_D_in_cm²/s": {"r²SCAN": -13.5, "HSE06": -13.2, "DD-PBE0": -13.3, "HISS": -14.5, "HSE06, relaxed": -13.2}, "range_in_decades": 1.3, "log10_of_D_at_the_edge": "the same", "proton's_over_deuteron's_in_r²SCAN": 2.2}, "300 °C": {"log10_of_D_in_cm²/s": {"r²SCAN": -11.5, "HSE06": -11.2, "DD-PBE0": -11.3, "HISS": -12.3, "HSE06, relaxed": -11.2}, "range_in_decades": 1.1, "log10_of_D_at_the_edge": "the same", "proton's_over_deuteron's_in_r²SCAN": 1.9}, "400 °C": {"log10_of_D_in_cm²/s": {"r²SCAN": -10.1, "HSE06": -9.9, "DD-PBE0": -9.9, "HISS": -10.7, "HSE06, relaxed": -9.8}, "range_in_decades": 0.9, "log10_of_D_at_the_edge": "the same", "proton's_over_deuteron's_in_r²SCAN": 1.7}}, "Arrhenius_fit_of_D": {"activation_energy_eV": {"r²SCAN": 1.08, "HSE06": 1.05, "DD-PBE0": 1.07, "HISS": 1.21, "HSE06, relaxed": 1.06}, "log10_of_D0_in_cm²/s": {"r²SCAN": -2.0, "HSE06": -2.0, "DD-PBE0": -1.9, "HISS": -1.7, "HSE06, relaxed": -1.9}}, "notes": ["The defect was undone at 37 minima of charge +1, and the film gained under 0.05 eV at each.", "At 1 of the converged sites and tops the run in relaxed HSE06 failed or moved away, so the HSE06 single point stands in, plus the others' mean change on relaxing."], "run_times": ["rough r²SCAN relaxations of a search, in our DFT code, 43 runs (156 atoms): 41 to 237 s each on 4 vCPUs (AMD EPYC, Intel Xeon).", "rough r²SCAN searches for saddles, from guesses or nudged elastic bands, with their descents, in our DFT code, 120 runs (157 atoms): 717 to 4,371 s each on 4 vCPUs (AMD EPYC, Intel Xeon).", "rough r²SCAN nudged elastic bands with twice the images, and their saddles and descents, in our DFT code, 2 runs (157 atoms): 389 to 1,317 s each on 8 vCPUs (AMD EPYC).", "r²SCAN relaxation and single point, in our DFT code, 7 runs (157 atoms): 13 to 22 s each on one H200.", "single points in HSE06, DD-PBE0, HISS, with the search for lower states, in our DFT code, 18 runs (157 atoms): 35 to 60 s each on one H200.", "HSE06 relaxation and single point, in our DFT code, 7 runs (157 atoms): 19 to 30 s each on one H200.", "the whole cell's rough r²SCAN force constants, by finite differences, in our DFT code, 18 runs (157 atoms): 111 to 171 s each on one H200.", "r²SCAN saddle search and single point, in our DFT code, 11 runs (157 atoms): 13 to 20 s each on one H200.", "HSE06 saddle search and single point, in our DFT code, 10 runs (157 atoms): 24 to 40 s each on one H200.", "the molecule H₂ in each method, in our DFT code (2 atoms): 51 s on one H200."]}